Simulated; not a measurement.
{"formula": "LiCoO2", "space_group": "R-3m", "property": "the optical frequencies, with the atoms that move in each", "method": {"name": "lattice dynamics at Γ, starting from the crystal as relaxed in rVV10", "program": "VASP 6.6.1", "run_in": "rVV10", "as_run": ["VASP calculated the vibrations at Γ from displacements in rVV10, for the relaxed crystal."], "in_general": "The harmonic frequencies at the zone centre of the primitive cell are calculated in the ground state's own method and magnetic order, for a metal or an insulator. They leave out the longitudinal shift, anharmonicity and the rest of the zone, so they can't show that a crystal is stable. Against 15 or more crystals' measurements, r²SCAN's and HSE06's highest frequency was typically 2 or 3% off, more if soft. Our DFT code gives the force constants, or VASP the forces on displaced atoms, from which our own scripts take them. The scripts impose the crystal's symmetry and the acoustic sum rule, and find the modes."}, "notes": ["VASP calculated the vibrations at Γ from displacements in rVV10, for the relaxed crystal."], "values": {"lowest_optical_vibration_at_Γ_in_cm⁻¹": 220, "highest_vibration_at_Γ_without_the_longitudinal_shift_in_cm⁻¹": 564}, "structure": {"cell": {"a": 2.867, "c": 13.999}, "sites": [["Li", "3a", 0, 0, 0], ["Co", "3b", 0, 0, 0.5], ["O", "6c", 0, 0, 0.2401]], "relaxed_in": "rVV10", "starting_structure": "a measured one from the Crystallography Open Database"}, "notes_on_the_results": {"notes": ["Optical vibrations at Γ in cm⁻¹, each with the element that has the largest share of its kinetic energy: 220 (×2, 93% Li), 376 (83% Li), 442 (×2, 100% O), 505 (×2, 65% O), 522 (50% O), 564 (100% O). In a polar crystal these are the transverse frequencies.", "Each element's frequency in cm⁻¹, if one of its atoms moved in every primitive cell, all in step, with the other atoms held, as a root mean square over sites and directions: Li 279, Co 310 and O 448. That leaves out the forces between an atom and its own copies, the nearest 2.9 Å away, so an atom that moved alone could be far faster. The root mean square of all the frequencies at Γ, with the three acoustic ones as zero, is 380 cm⁻¹."]}, "run_times": {"this_calculation": ["VASP, rVV10 forces in one displaced cell for Γ phonons, 4 runs (4 atoms, 864 k-points): 48 to 58 s each on 16 vCPUs, summing to 3.5 min."]}}